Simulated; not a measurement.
{"material": "PdAs₂ on ZnO(000-1)", "family": "contacts to zinc oxide and gallium oxide", "design": {"semiconductor": "ZnO", "face": "(000-1)", "contact": "PdAs2"}, "name": "PdAs₂ on ZnO(000-1)", "semiconductor": "ZnO", "semiconductor_face": "(000-1)", "contact": "PdAs2", "contact_structure": "relaxed from COD 9012346", "contact_space_group": "Pa-3", "spin": "none, so any magnetic order is left out", "terminating_element": null, "segregated_element": null, "method": "Periodic cells of alternating semiconductor and contact, each with two interfaces and its own orientation of the contact, which takes the strain. The learned potential PET-MAD chose each cell's endings and arrangement. Our DFT code then relaxed all but the semiconductor's middle in r²SCAN (PAW, 480 eV). A barrier joins r²SCAN's Fermi level to the bulk's HSE06 band edges through the electrostatic potential in that middle, with spin–orbit coupling in the valence edge. It is the named face's, and the interface energy is the mean of that face's and the opposite one's. The interface energy is against the bulk semiconductor and the strained contact, whose strain energy is the learned potential's, at the chemical potentials given, which are in the middle of any range that is left free, and against the pure element for any added atoms. That with no reservoir has each cell at the potentials that favour it least, of those that the two crystals allow. A relaxation has settled once its forces are under 0.12 eV/Å and the next step promises under 0.03 eV, or once they are under 0.35 eV/Å and two steps have gained under 0.03 eV.", "check_against_measurements": {"summary": "This method failed its comparison with measurements on such contacts. Against published electron barriers of 28 contacts on ZnO and β-Ga₂O₃, it was 0.57 eV off (root mean square), and 0.28 eV too low on average. The difference between two contacts was 0.75 eV off, which is worse than the 0.25 eV of predicting none, as it makes barriers vary with the metal far more than measured ones do. Compounds and interface energies are unchecked. That comparison came before the search was made to favour stoichiometric faces, and a rerun of most of its cases was still worse than predicting none. The calculated gaps of ZnO and β-Ga₂O₃ are only 2.50 and 4.19 eV, against a measured 3.35 (as quoted in Allen's thesis, University of Canterbury, 2008) and 4.88 (as quoted by Mock et al., Physical Review B 96, 245205, 2017), so hole barriers are probably too low. So these values are this method's, and aren't known to be a real contact's.", "properties": {}}, "notes": ["on this polar face the barrier is rough, as the potential's slope in the semiconductor's middle is followed in a straight line to the face", "arsenic's chemical potential is against its layers as r²SCAN relaxed them, which lie much further apart than in grey arsenic", "every interface is clean and at 0 K; the search lets the outer 3 to 4 Å of each crystal mix, which for a reactive metal can take up most or all of the contact, as that may be only 11 Å thick", "the search is short and can miss the lowest arrangement, and the barriers have no image lowering or band bending", "the k-mesh is shifted to leave out the zone's centre, so states at a band's very edge aren't sampled; a negative barrier means that the Fermi level lies in the band, and its size is rough", "VASP supplied the band edges' small steps from the k-mesh to the true extrema, and the spin–orbit shift", "in choosing the cells, any more or less O than a stoichiometric face has was priced at whichever end of the semiconductor's range of chemical potentials favours it least", "the search could add or remove outer atoms, so the element that meets the contact needn't be the one that usually ends this face"], "electron_barrier_eV": 1.18, "hole_barrier_eV": 1.32, "hse06_band_gap_eV": 2.5, "interface_energy_J_per_m2": 1.4, "interface_energy_with_no_reservoir_J_per_m2": 1.45, "values_are": "means over the cells", "cells_without_a_result": 0, "barrier_standard_error_eV": 0.2, "barrier_standard_error_is": "from these cells' scatter", "chemical_potentials_against_the_elements_eV": {"Zn": -1.64, "O": -1.64, "Pd": -0.52, "As": -0.26}, "cells": [{"contact_face": "(111)", "contact_strains_percent": [0.5, 0.5], "area_angstrom2": 63.6, "formula": "As31O63Pd16Zn63", "electron_barrier_eV": 1.37, "hole_barrier_eV": 1.13, "interface_energy_J_per_m2": 1.37, "rough_electron_barrier_at_the_opposite_face_eV": -0.82, "k_mesh": [4, 4, 1], "largest_force_eV_per_angstrom": 0.074, "relaxation_settled": true, "thickest_mixed_layer_angstrom": 0.0, "contact_atoms": 47, "contact_atoms_over_3.6_angstrom_from_the_semiconductors": 33, "structure_from_the_learned_potential": {"lattice_angstrom": [[6.478, 5.61, 0.0], [-8.097, 2.805, 0.0], [4.505, 0.849, 38.034]], "species": ["As", "Pd", "Pd", "Pd", "Pd", "As", "As", "As", "As", "As", "Zn", "Zn", "Zn", "Zn", "Zn", "O", "Zn", "O", "O", "O", "Zn", "O", "O", "O", "Zn", "Zn", "Zn", "Zn", "Zn", "Zn", "Zn", "O", "O", "O", "O", "O", "O", "O", "Zn", "Zn", "Zn", "Zn", "Zn", "Zn", "Zn", "O", "O", "O", "O", "O", "O", "O", "Zn", "Zn", "Zn", "Zn", "Zn", "Zn", "Zn", "O", "O", "O", "O", "O", "O", "O", "Zn", "Zn", "Zn", "Zn", "Zn", "Zn", "Zn", "O", "O", "O", "O", "O", "O", "O", "Zn", "Zn", "Zn", "Zn", "Zn", "Zn", "Zn", "O", "O", "O", "O", "O", "O", "O", "Zn", "Zn", "Zn", "Zn", "Zn", "Zn", "Zn", "O", "O", "O", "O", "O", "O", "O", "Zn", "Zn", "Zn", "Zn", "Zn", "Zn", "Zn", "O", "O", "O", "O", "O", "O", "O", "Zn", "Zn", "Zn", "Zn", "Zn", "Zn", "Zn", "O", "O", "O", "O", "O", "O", "O", "As", "Pd", "Pd", "Pd", "Pd", "As", "As", "As", "As", "As", "As", "As", "As", "Pd", "Pd", "Pd", "Pd", "As", "As", "As", "As", "As", "As", "As", "As", "Pd", "Pd", "Pd", "Pd", "As", "As", "As", "As", "As", "As", "As", "As"], "cartesian_positions_angstrom": [[-2.911, 1.809, -14.427], [2.718, 5.124, -14.853], [-4.51, 3.685, -14.966], [-0.443, 2.27, -14.924], [-1.327, 6.466, -14.826], [0.897, 8.303, -13.012], [-2.922, 5.082, -13.449], [6.592, 5.794, -13.4], [0.701, 5.871, -13.379], [-1.58, 3.119, -12.91], [-3.2, 5.571, -10.98], [6.438, 5.601, -10.926], [0.049, 5.623, -10.95], [-1.617, 2.812, -10.544], [-4.88, 2.859, -10.705], [-1.599, 6.527, -10.246], [3.229, 5.624, -10.439], [-6.559, 3.738, -10.063], [3.289, 3.717, -10.193], [-1.6, 0.913, -10.075], [1.602, 2.807, -10.373], [-3.272, 3.775, -10.07], [1.617, 6.574, -10.086], [0.018, 3.823, -10.062], [-1.612, 6.544, -8.246], [-3.25, 3.763, -8.085], [-1.59, 0.931, -8.059], [3.285, 3.725, -8.101], [-6.504, 3.708, -8.062], [-0.008, 3.794, -8.047], [1.593, 6.568, -8.082], [1.632, 2.816, -7.555], [3.231, 5.606, -7.552], [-4.859, 2.821, -7.492], [-1.626, 8.373, -7.501], [-0.022, 5.652, -7.5], [-3.202, 5.632, -7.522], [-1.618, 2.812, -7.52], [-4.857, 2.811, -5.496], [-3.227, 5.619, -5.523], [-1.62, 2.808, -5.508], [-0.008, 5.624, -5.507], [-0.003, -0.013, -5.508], [1.624, 2.809, -5.528], [3.235, 5.608, -5.529], [-6.484, 3.749, -4.926], [3.241, 3.741, -4.933], [-3.234, 3.75, -4.922], [-1.62, 6.545, -4.904], [-1.625, 0.935, -4.93], [0.006, 3.744, -4.932], [1.624, 6.546, -4.923], [-6.478, 3.74, -2.929], [3.239, 3.74, -2.929], [-3.239, 3.74, -2.929], [-1.619, 6.545, -2.929], [-1.619, 0.935, -2.929], [0.0, 3.74, -2.929], [1.619, 6.545, -2.929], [-4.858, 2.805, -2.296], [-3.239, 5.61, -2.296], [-1.619, 2.805, -2.296], [0.0, 5.61, -2.296], [0.0, 0.0, -2.296], [1.619, 2.805, -2.296], [3.239, 5.61, -2.296], [-4.858, 2.805, -0.316], [-3.239, 5.61, -0.316], [-1.619, 2.805, -0.316], [0.0, 5.61, -0.316], [0.0, 0.0, -0.316], [1.619, 2.805, -0.316], [3.239, 5.61, -0.316], [-6.478, 3.74, 0.316], [3.239, 3.74, 0.316], [-3.239, 3.74, 0.316], [-1.619, 6.545, 0.316], [-1.619, 0.935, 0.316], [0.0, 3.74, 0.316], [1.619, 6.545, 0.316], [-6.478, 3.74, 2.296], [3.239, 3.74, 2.296], [-3.239, 3.74, 2.296], [-1.619, 6.545, 2.296], [-1.619, 0.935, 2.296], [0.0, 3.74, 2.296], [1.619, 6.545, 2.296], [-4.858, 2.805, 2.929], [-3.239, 5.61, 2.929], [-1.619, 2.805, 2.929], [0.0, 5.61, 2.929], [0.0, 0.0, 2.929], [1.619, 2.805, 2.929], [3.239, 5.61, 2.929], [-4.866, 2.804, 4.908], [-3.242, 5.602, 4.915], [-1.617, 2.804, 4.909], [0.004, 5.603, 4.913], [-0.004, 0.0, 4.913], [1.614, 2.799, 4.908], [3.238, 5.603, 4.907], [-6.481, 3.74, 5.541], [3.232, 3.735, 5.529], [-3.241, 3.729, 5.527], [-1.618, 6.542, 5.517], [-1.626, 0.935, 5.531], [0.001, 3.735, 5.544], [1.623, 6.545, 5.529], [-1.61, 6.541, 7.494], [-6.477, 3.742, 7.524], [3.214, 3.73, 7.508], [0.006, 3.721, 7.528], [1.647, 6.561, 7.506], [-3.238, 3.694, 7.506], [-1.654, 0.944, 7.509], [-3.238, 5.593, 8.057], [6.454, 5.61, 8.099], [0.019, 5.616, 8.101], [-1.609, 2.802, 8.158], [-4.872, 2.807, 8.156], [3.232, 5.586, 8.152], [1.618, 2.795, 8.195], [-3.301, 5.45, 9.996], [-0.135, 0.12, 10.047], [0.193, 5.64, 10.048], [-4.885, 2.81, 10.177], [-1.618, 2.833, 10.179], [3.246, 5.55, 10.16], [1.62, 2.773, 10.201], [-1.617, 6.524, 10.516], [-3.255, 3.694, 10.749], [-1.699, 0.975, 10.779], [3.301, 3.667, 10.727], [1.704, 6.577, 10.794], [0.019, 3.812, 10.719], [-6.572, 3.676, 10.736], [-1.627, 6.454, 12.352], [-3.242, 1.661, 12.653], [-4.076, 5.927, 12.772], [-7.301, 3.217, 12.794], [0.015, 4.548, 12.788], [1.617, 2.699, 13.293], [-3.541, 3.798, 13.948], [-1.307, 0.963, 13.992], [1.576, 6.055, 13.993], [4.451, 4.376, 14.829], [-1.295, 4.286, 14.831], [-6.427, 2.182, 14.832], [1.617, 2.687, 15.687], [-0.823, 2.2, 16.179], [2.414, 5.037, 16.184], [-4.84, 3.62, 16.168], [-1.624, 6.423, 16.153], [-3.244, 1.749, 16.698], [-3.293, 5.09, 17.502], [0.364, 5.648, 17.517], [-0.319, 0.121, 17.509], [-0.381, 3.478, 18.318], [-6.17, 3.367, 18.316], [3.306, 4.011, 18.316], [-3.251, 1.748, 19.126], [0.8, 6.904, 19.674], [-2.434, 4.08, 19.656], [4.852, 5.479, 19.66], [1.62, 2.685, 19.648], [-1.618, 6.428, 20.266], [-0.081, 1.349, 20.967], [-4.492, 4.664, 21.012], [1.326, 4.816, 20.98], [-5.298, 2.522, 21.874], [3.569, 5.228, 21.821], [-1.604, 3.051, 21.783], [-1.622, 6.456, 22.713]]}, "structure_relaxed_in_r2scan": {"lattice_angstrom": [[6.478, 5.61, 0.0], [-8.097, 2.805, 0.0], [4.5, 0.882, 38.019]], "species": ["As", "Pd", "Pd", "Pd", "Pd", "As", "As", "As", "As", "As", "Zn", "Zn", "Zn", "Zn", "Zn", "O", "Zn", "O", "O", "O", "Zn", "O", "O", "O", "Zn", "Zn", "Zn", "Zn", "Zn", "Zn", "Zn", "O", "O", "O", "O", "O", "O", "O", "Zn", "Zn", "Zn", "Zn", "Zn", "Zn", "Zn", "O", "O", "O", "O", "O", "O", "O", "Zn", "Zn", "Zn", "Zn", "Zn", "Zn", "Zn", "O", "O", "O", "O", "O", "O", "O", "Zn", "Zn", "Zn", "Zn", "Zn", "Zn", "Zn", "O", "O", "O", "O", "O", "O", "O", "Zn", "Zn", "Zn", "Zn", "Zn", "Zn", "Zn", "O", "O", "O", "O", "O", "O", "O", "Zn", "Zn", "Zn", "Zn", "Zn", "Zn", "Zn", "O", "O", "O", "O", "O", "O", "O", "Zn", "Zn", "Zn", "Zn", "Zn", "Zn", "Zn", "O", "O", "O", "O", "O", "O", "O", "Zn", "Zn", "Zn", "Zn", "Zn", "Zn", "Zn", "O", "O", "O", "O", "O", "O", "O", "As", "Pd", "Pd", "Pd", "Pd", "As", "As", "As", "As", "As", "As", "As", "As", "Pd", "Pd", "Pd", "Pd", "As", "As", "As", "As", "As", "As", "As", "As", "Pd", "Pd", "Pd", "Pd", "As", "As", "As", "As", "As", "As", "As", "As"], "cartesian_positions_angstrom": [[-2.857, 1.797, -14.396], [2.748, 5.094, -14.864], [-4.467, 3.656, -14.964], [-0.427, 2.245, -14.965], [-1.312, 6.444, -14.836], [0.911, 8.299, -13.029], [-2.912, 5.083, -13.469], [6.601, 5.757, -13.443], [0.704, 5.863, -13.386], [-1.502, 3.15, -12.933], [-3.199, 5.562, -11.01], [6.423, 5.595, -10.96], [0.048, 5.628, -10.966], [-1.631, 2.805, -10.583], [-4.882, 2.86, -10.73], [-1.606, 6.525, -10.255], [3.222, 5.624, -10.449], [-6.576, 3.731, -10.069], [3.283, 3.712, -10.206], [-1.605, 0.909, -10.076], [1.593, 2.802, -10.364], [-3.279, 3.772, -10.069], [1.614, 6.572, -10.081], [0.012, 3.826, -10.06], [-1.616, 6.542, -8.273], [-3.253, 3.759, -8.103], [-1.59, 0.929, -8.076], [3.289, 3.719, -8.125], [-6.51, 3.699, -8.083], [-0.016, 3.799, -8.065], [1.587, 6.567, -8.096], [1.63, 2.813, -7.561], [3.228, 5.599, -7.551], [-4.864, 2.82, -7.487], [-1.631, 8.366, -7.497], [-0.03, 5.654, -7.494], [-3.204, 5.629, -7.52], [-1.62, 2.808, -7.514], [-4.858, 2.812, -5.5], [-3.226, 5.62, -5.531], [-1.62, 2.807, -5.513], [-0.01, 5.625, -5.512], [-0.004, -0.014, -5.514], [1.624, 2.808, -5.541], [3.234, 5.606, -5.538], [-6.486, 3.749, -4.924], [3.24, 3.739, -4.93], [-3.235, 3.75, -4.919], [-1.622, 6.545, -4.899], [-1.627, 0.933, -4.927], [0.007, 3.742, -4.93], [1.624, 6.545, -4.921], [-6.478, 3.74, -2.929], [3.239, 3.74, -2.929], [-3.239, 3.74, -2.929], [-1.619, 6.545, -2.929], [-1.619, 0.935, -2.929], [0.0, 3.74, -2.929], [1.619, 6.545, -2.929], [-4.858, 2.805, -2.296], [-3.239, 5.61, -2.296], [-1.619, 2.805, -2.296], [0.0, 5.61, -2.296], [0.0, 0.0, -2.296], [1.619, 2.805, -2.296], [3.239, 5.61, -2.296], [-4.858, 2.805, -0.316], [-3.239, 5.61, -0.316], [-1.619, 2.805, -0.316], [0.0, 5.61, -0.316], [0.0, 0.0, -0.316], [1.619, 2.805, -0.316], [3.239, 5.61, -0.316], [-6.478, 3.74, 0.316], [3.239, 3.74, 0.316], [-3.239, 3.74, 0.316], [-1.619, 6.545, 0.316], [-1.619, 0.935, 0.316], [0.0, 3.74, 0.316], [1.619, 6.545, 0.316], [-6.478, 3.74, 2.296], [3.239, 3.74, 2.296], [-3.239, 3.74, 2.296], [-1.619, 6.545, 2.296], [-1.619, 0.935, 2.296], [0.0, 3.74, 2.296], [1.619, 6.545, 2.296], [-4.858, 2.805, 2.929], [-3.239, 5.61, 2.929], [-1.619, 2.805, 2.929], [0.0, 5.61, 2.929], [0.0, 0.0, 2.929], [1.619, 2.805, 2.929], [3.239, 5.61, 2.929], [-4.865, 2.805, 4.916], [-3.245, 5.602, 4.92], [-1.62, 2.804, 4.916], [0.006, 5.604, 4.919], [-0.005, 0.006, 4.918], [1.614, 2.8, 4.912], [3.237, 5.607, 4.915], [-6.482, 3.742, 5.534], [3.229, 3.736, 5.521], [-3.242, 3.731, 5.523], [-1.619, 6.544, 5.499], [-1.627, 0.935, 5.529], [0.0, 3.734, 5.533], [1.622, 6.547, 5.525], [-1.616, 6.546, 7.478], [-6.479, 3.746, 7.525], [3.207, 3.736, 7.507], [0.001, 3.716, 7.524], [1.644, 6.566, 7.516], [-3.241, 3.699, 7.514], [-1.658, 0.943, 7.52], [-3.241, 5.602, 8.046], [6.456, 5.606, 8.091], [0.006, 5.612, 8.074], [-1.613, 2.804, 8.148], [-4.876, 2.813, 8.146], [3.227, 5.586, 8.142], [1.614, 2.797, 8.191], [-3.318, 5.476, 9.982], [-0.121, 0.124, 10.039], [0.174, 5.618, 10.017], [-4.887, 2.808, 10.182], [-1.636, 2.83, 10.181], [3.236, 5.568, 10.169], [1.616, 2.781, 10.203], [-1.62, 6.521, 10.561], [-3.264, 3.72, 10.72], [-1.689, 0.967, 10.74], [3.292, 3.683, 10.743], [1.667, 6.567, 10.734], [0.004, 3.803, 10.723], [-6.569, 3.685, 10.747], [-1.61, 6.442, 12.373], [-3.216, 1.718, 12.712], [-4.065, 5.956, 12.816], [-7.212, 3.163, 12.848], [-0.027, 4.513, 12.819], [1.632, 2.682, 13.308], [-3.569, 3.822, 13.991], [-1.241, 0.995, 13.977], [1.601, 6.008, 13.975], [4.483, 4.424, 14.856], [-1.325, 4.291, 14.872], [-6.386, 2.119, 14.879], [1.62, 2.687, 15.701], [-0.82, 2.184, 16.189], [2.403, 5.04, 16.187], [-4.841, 3.624, 16.199], [-1.629, 6.411, 16.194], [-3.244, 1.743, 16.704], [-3.306, 5.104, 17.536], [0.359, 5.629, 17.535], [-0.309, 0.116, 17.525], [-0.38, 3.466, 18.327], [-6.157, 3.363, 18.338], [3.299, 4.029, 18.32], [-3.248, 1.74, 19.138], [0.797, 6.896, 19.679], [-2.437, 4.083, 19.659], [4.864, 5.486, 19.668], [1.628, 2.69, 19.643], [-1.615, 6.428, 20.261], [-0.064, 1.369, 20.963], [-4.502, 4.657, 20.99], [1.333, 4.806, 20.962], [-5.297, 2.511, 21.84], [3.573, 5.233, 21.793], [-1.585, 3.068, 21.775], [-1.6, 6.45, 22.723]]}}, {"contact_face": "(111)", "contact_strains_percent": [0.5, 0.5], "area_angstrom2": 63.6, "formula": "As32O63Pd17Zn63", "electron_barrier_eV": 0.98, "hole_barrier_eV": 1.52, "interface_energy_J_per_m2": 1.42, "rough_electron_barrier_at_the_opposite_face_eV": -0.51, "k_mesh": [4, 4, 1], "largest_force_eV_per_angstrom": 0.082, "relaxation_settled": true, "thickest_mixed_layer_angstrom": 0.0, "contact_atoms": 49, "contact_atoms_over_3.6_angstrom_from_the_semiconductors": 33, "structure_from_the_learned_potential": {"lattice_angstrom": [[-8.097, -2.805, 0.0], [-1.619, -8.415, 0.0], [1.323, 2.497, 38.255]], "species": ["As", "Pd", "Pd", "Pd", "Pd", "As", "As", "Pd", "As", "As", "As", "As", "Zn", "Zn", "Zn", "Zn", "Zn", "Zn", "Zn", "O", "O", "O", "O", "O", "O", "O", "Zn", "Zn", "Zn", "Zn", "Zn", "Zn", "Zn", "O", "O", "O", "O", "O", "O", "O", "Zn", "Zn", "Zn", "Zn", "Zn", "Zn", "Zn", "O", "O", "O", "O", "O", "O", "O", "Zn", "Zn", "Zn", "Zn", "Zn", "Zn", "Zn", "O", "O", "O", "O", "O", "O", "O", "Zn", "Zn", "Zn", "Zn", "Zn", "Zn", "Zn", "O", "O", "O", "O", "O", "O", "O", "Zn", "Zn", "Zn", "Zn", "Zn", "Zn", "Zn", "O", "O", "O", "O", "O", "O", "O", "Zn", "Zn", "Zn", "Zn", "Zn", "Zn", "Zn", "O", "O", "O", "O", "O", "O", "O", "Zn", "Zn", "Zn", "Zn", "Zn", "Zn", "Zn", "O", "O", "O", "O", "O", "O", "O", "Zn", "Zn", "Zn", "Zn", "Zn", "Zn", "Zn", "O", "O", "O", "O", "O", "O", "O", "As", "Pd", "Pd", "Pd", "Pd", "As", "As", "As", "As", "As", "As", "As", "As", "Pd", "Pd", "Pd", "Pd", "As", "As", "As", "As", "As", "As", "As", "As", "Pd", "Pd", "Pd", "Pd", "As", "As", "As", "As", "As", "As", "As", "As"], "cartesian_positions_angstrom": [[-1.372, -2.473, -15.492], [-7.822, -3.458, -15.2], [-4.587, -6.282, -15.05], [-3.854, -2.059, -15.066], [-8.577, -7.598, -15.165], [-6.298, -4.942, -13.838], [-4.911, -8.375, -13.532], [-1.844, -3.111, -13.198], [-2.979, -5.378, -13.247], [-4.472, -3.377, -13.031], [-1.023, -0.725, -13.024], [-7.75, -6.929, -12.914], [-3.233, -5.626, -10.784], [-4.864, -8.403, -10.908], [-1.595, -2.784, -10.673], [-1.672, -8.421, -10.795], [-4.853, -2.787, -10.697], [-6.474, -5.622, -10.64], [-8.083, -8.331, -10.682], [-8.137, -10.247, -10.232], [-3.236, -1.82, -10.127], [-3.272, -7.478, -10.13], [-4.86, -4.687, -10.099], [-1.638, -4.674, -10.068], [-8.057, -4.66, -10.064], [-6.416, -7.49, -10.072], [-3.236, -1.845, -8.126], [-3.251, -7.474, -8.142], [-4.852, -4.676, -8.098], [-1.628, -4.672, -8.08], [-8.092, -4.663, -8.07], [-8.112, -10.273, -8.172], [-6.449, -7.485, -8.077], [-8.089, -8.418, -7.532], [-4.871, -2.786, -7.556], [-6.473, -5.608, -7.499], [-1.616, -8.39, -7.532], [-1.626, -2.793, -7.512], [-3.243, -5.613, -7.503], [-4.839, -8.413, -7.485], [-8.094, -8.418, -5.529], [-6.477, -5.606, -5.506], [-4.864, -2.798, -5.548], [-4.852, -8.415, -5.502], [-3.24, -5.61, -5.512], [-1.623, -2.801, -5.515], [0.002, 0.011, -5.532], [-1.614, -4.674, -4.92], [-8.099, -4.664, -4.921], [-8.095, -10.283, -4.92], [-6.479, -7.478, -4.916], [-4.857, -4.662, -4.92], [-3.246, -1.874, -4.917], [-3.234, -7.477, -4.91], [-1.619, -4.675, -2.929], [-8.097, -4.675, -2.929], [-8.097, -10.284, -2.929], [-6.478, -7.48, -2.929], [-4.858, -4.675, -2.929], [-3.239, -1.87, -2.929], [-3.239, -7.48, -2.929], [-8.097, -8.415, -2.296], [-6.478, -5.61, -2.296], [-4.858, -2.805, -2.296], [-4.858, -8.415, -2.296], [-3.239, -5.61, -2.296], [-1.619, -2.805, -2.296], [0.0, 0.0, -2.296], [-8.097, -8.415, -0.316], [-6.478, -5.61, -0.316], [-4.858, -2.805, -0.316], [-4.858, -8.415, -0.316], [-3.239, -5.61, -0.316], [-1.619, -2.805, -0.316], [0.0, 0.0, -0.316], [-1.619, -4.675, 0.316], [-8.097, -4.675, 0.316], [-8.097, -10.284, 0.316], [-6.478, -7.48, 0.316], [-4.858, -4.675, 0.316], [-3.239, -1.87, 0.316], [-3.239, -7.48, 0.316], [-1.619, -4.675, 2.296], [-8.097, -4.675, 2.296], [-8.097, -10.284, 2.296], [-6.478, -7.48, 2.296], [-4.858, -4.675, 2.296], [-3.239, -1.87, 2.296], [-3.239, -7.48, 2.296], [-8.097, -8.415, 2.929], [-6.478, -5.61, 2.929], [-4.858, -2.805, 2.929], [-4.858, -8.415, 2.929], [-3.239, -5.61, 2.929], [-1.619, -2.805, 2.929], [0.0, 0.0, 2.929], [-8.101, -8.421, 4.912], [-6.48, -5.612, 4.912], [-4.865, -2.806, 4.904], [-4.858, -8.42, 4.912], [-3.242, -5.621, 4.905], [-1.616, -2.807, 4.905], [-0.002, -0.005, 4.908], [-1.626, -4.677, 5.525], [-8.098, -4.675, 5.542], [-8.102, -10.29, 5.542], [-6.479, -7.484, 5.527], [-4.855, -4.676, 5.526], [-3.24, -1.88, 5.525], [-3.238, -7.486, 5.542], [-6.48, -7.488, 7.505], [-3.242, -1.914, 7.498], [-4.829, -4.666, 7.499], [-1.653, -4.666, 7.498], [-8.107, -10.305, 7.524], [-8.104, -4.671, 7.524], [-3.227, -7.49, 7.524], [-8.119, -8.41, 8.093], [-4.862, -8.446, 8.094], [-6.458, -5.607, 8.095], [-1.613, -2.809, 8.156], [-3.242, -5.627, 8.159], [-4.868, -2.808, 8.158], [-8.099, -2.813, 8.194], [-8.288, -8.389, 10.036], [-4.799, -8.608, 10.038], [-6.354, -5.477, 10.039], [-1.591, -2.828, 10.163], [-4.867, -2.783, 10.166], [-3.268, -5.645, 10.167], [-8.1, -2.818, 10.199], [-6.482, -7.492, 10.496], [-8.029, -4.727, 10.713], [-8.101, -10.214, 10.714], [-3.311, -7.534, 10.716], [-1.701, -4.669, 10.809], [-3.217, -1.957, 10.814], [-4.808, -4.626, 10.815], [-6.482, -7.494, 12.334], [-3.24, -3.755, 12.604], [-7.367, -5.148, 12.757], [-8.068, -9.429, 12.756], [-4.006, -7.903, 12.761], [-8.098, -2.817, 13.278], [-4.719, -2.327, 13.948], [-3.739, -5.748, 13.95], [-1.266, -3.192, 13.951], [-6.023, -5.371, 14.772], [-4.87, -8.954, 14.774], [-8.546, -8.162, 14.775], [-8.099, -2.818, 15.666], [-5.653, -3.271, 16.138], [-2.454, -6.085, 16.138], [-1.614, -1.909, 16.139], [-6.479, -7.493, 16.095], [-3.241, -3.754, 16.661], [-6.962, -9.567, 17.459], [-8.038, -6.046, 17.464], [-4.442, -6.877, 17.46], [-6.557, -4.298, 18.276], [-9.215, -9.158, 18.282], [-3.672, -9.03, 18.274], [-3.24, -3.76, 19.086], [-8.912, -7.052, 19.619], [-4.025, -1.406, 19.61], [-4.883, -5.625, 19.612], [-8.108, -2.821, 19.615], [-6.479, -7.492, 20.238], [-0.534, -2.132, 20.974], [-3.196, -6.914, 20.998], [-5.987, -2.218, 20.912], [-1.673, -5.162, 21.811], [-2.802, -1.696, 21.803], [-5.246, -4.402, 21.773], [-6.546, -7.458, 22.7]]}, "structure_relaxed_in_r2scan": {"lattice_angstrom": [[-8.097, -2.805, 0.0], [-1.619, -8.415, 0.0], [1.305, 2.499, 38.242]], "species": ["As", "Pd", "Pd", "Pd", "Pd", "As", "As", "Pd", "As", "As", "As", "As", "Zn", "Zn", "Zn", "Zn", "Zn", "Zn", "Zn", "O", "O", "O", "O", "O", "O", "O", "Zn", "Zn", "Zn", "Zn", "Zn", "Zn", "Zn", "O", "O", "O", "O", "O", "O", "O", "Zn", "Zn", "Zn", "Zn", "Zn", "Zn", "Zn", "O", "O", "O", "O", "O", "O", "O", "Zn", "Zn", "Zn", "Zn", "Zn", "Zn", "Zn", "O", "O", "O", "O", "O", "O", "O", "Zn", "Zn", "Zn", "Zn", "Zn", "Zn", "Zn", "O", "O", "O", "O", "O", "O", "O", "Zn", "Zn", "Zn", "Zn", "Zn", "Zn", "Zn", "O", "O", "O", "O", "O", "O", "O", "Zn", "Zn", "Zn", "Zn", "Zn", "Zn", "Zn", "O", "O", "O", "O", "O", "O", "O", "Zn", "Zn", "Zn", "Zn", "Zn", "Zn", "Zn", "O", "O", "O", "O", "O", "O", "O", "Zn", "Zn", "Zn", "Zn", "Zn", "Zn", "Zn", "O", "O", "O", "O", "O", "O", "O", "As", "Pd", "Pd", "Pd", "Pd", "As", "As", "As", "As", "As", "As", "As", "As", "Pd", "Pd", "Pd", "Pd", "As", "As", "As", "As", "As", "As", "As", "As", "Pd", "Pd", "Pd", "Pd", "As", "As", "As", "As", "As", "As", "As", "As"], "cartesian_positions_angstrom": [[-1.342, -2.464, -15.596], [-7.804, -3.441, -15.246], [-4.56, -6.286, -15.088], [-3.811, -2.041, -15.069], [-8.534, -7.582, -15.125], [-6.229, -4.865, -13.962], [-4.914, -8.355, -13.561], [-1.795, -3.04, -13.238], [-2.9, -5.394, -13.29], [-4.404, -3.386, -13.044], [-1.007, -0.653, -13.075], [-7.665, -6.741, -12.871], [-3.241, -5.642, -10.835], [-4.867, -8.419, -10.922], [-1.606, -2.788, -10.698], [-1.695, -8.443, -10.811], [-4.858, -2.816, -10.722], [-6.504, -5.668, -10.628], [-8.103, -8.35, -10.634], [-8.147, -10.274, -10.24], [-3.241, -1.837, -10.127], [-3.284, -7.482, -10.129], [-4.882, -4.726, -10.113], [-1.653, -4.675, -10.078], [-8.077, -4.67, -10.05], [-6.422, -7.545, -10.049], [-3.24, -1.851, -8.141], [-3.258, -7.48, -8.154], [-4.858, -4.691, -8.123], [-1.642, -4.678, -8.092], [-8.102, -4.671, -8.071], [-8.119, -10.291, -8.19], [-6.45, -7.502, -8.067], [-8.102, -8.434, -7.536], [-4.877, -2.799, -7.563], [-6.479, -5.62, -7.497], [-1.624, -8.395, -7.526], [-1.636, -2.804, -7.505], [-3.252, -5.621, -7.498], [-4.838, -8.426, -7.474], [-8.098, -8.424, -5.536], [-6.478, -5.61, -5.508], [-4.866, -2.803, -5.558], [-4.851, -8.421, -5.498], [-3.243, -5.613, -5.515], [-1.626, -2.806, -5.515], [0.0, 0.01, -5.534], [-1.616, -4.68, -4.919], [-8.102, -4.668, -4.92], [-8.094, -10.288, -4.919], [-6.483, -7.484, -4.917], [-4.86, -4.666, -4.918], [-3.251, -1.882, -4.914], [-3.234, -7.48, -4.907], [-1.619, -4.675, -2.929], [-8.097, -4.675, -2.929], [-8.097, -10.284, -2.929], [-6.478, -7.48, -2.929], [-4.858, -4.675, -2.929], [-3.239, -1.87, -2.929], [-3.239, -7.48, -2.929], [-8.097, -8.415, -2.296], [-6.478, -5.61, -2.296], [-4.858, -2.805, -2.296], [-4.858, -8.415, -2.296], [-3.239, -5.61, -2.296], [-1.619, -2.805, -2.296], [0.0, 0.0, -2.296], [-8.097, -8.415, -0.316], [-6.478, -5.61, -0.316], [-4.858, -2.805, -0.316], [-4.858, -8.415, -0.316], [-3.239, -5.61, -0.316], [-1.619, -2.805, -0.316], [0.0, 0.0, -0.316], [-1.619, -4.675, 0.316], [-8.097, -4.675, 0.316], [-8.097, -10.284, 0.316], [-6.478, -7.48, 0.316], [-4.858, -4.675, 0.316], [-3.239, -1.87, 0.316], [-3.239, -7.48, 0.316], [-1.619, -4.675, 2.296], [-8.097, -4.675, 2.296], [-8.097, -10.284, 2.296], [-6.478, -7.48, 2.296], [-4.858, -4.675, 2.296], [-3.239, -1.87, 2.296], [-3.239, -7.48, 2.296], [-8.097, -8.415, 2.929], [-6.478, -5.61, 2.929], [-4.858, -2.805, 2.929], [-4.858, -8.415, 2.929], [-3.239, -5.61, 2.929], [-1.619, -2.805, 2.929], [0.0, 0.0, 2.929], [-8.103, -8.422, 4.915], [-6.477, -5.608, 4.916], [-4.862, -2.807, 4.91], [-4.852, -8.423, 4.916], [-3.24, -5.62, 4.909], [-1.615, -2.808, 4.909], [-0.0, -0.005, 4.91], [-1.626, -4.677, 5.525], [-8.098, -4.675, 5.537], [-8.1, -10.292, 5.537], [-6.478, -7.485, 5.508], [-4.852, -4.676, 5.525], [-3.238, -1.882, 5.525], [-3.234, -7.486, 5.538], [-6.478, -7.489, 7.486], [-3.238, -1.919, 7.506], [-4.824, -4.665, 7.507], [-1.655, -4.664, 7.506], [-8.106, -10.309, 7.522], [-8.109, -4.67, 7.523], [-3.222, -7.486, 7.525], [-8.113, -8.411, 8.077], [-4.862, -8.443, 8.074], [-6.461, -5.612, 8.074], [-1.61, -2.81, 8.159], [-3.239, -5.63, 8.16], [-4.869, -2.807, 8.153], [-8.097, -2.815, 8.196], [-8.278, -8.396, 10.015], [-4.791, -8.6, 10.013], [-6.365, -5.478, 10.014], [-1.585, -2.839, 10.183], [-4.865, -2.779, 10.174], [-3.27, -5.645, 10.184], [-8.097, -2.819, 10.205], [-6.478, -7.492, 10.52], [-8.024, -4.731, 10.728], [-8.099, -10.21, 10.725], [-3.313, -7.539, 10.725], [-1.684, -4.687, 10.803], [-3.212, -1.945, 10.781], [-4.823, -4.631, 10.782], [-6.47, -7.492, 12.34], [-3.254, -3.728, 12.635], [-7.298, -5.136, 12.785], [-8.102, -9.38, 12.781], [-4.027, -7.953, 12.786], [-8.093, -2.812, 13.275], [-4.778, -2.338, 13.954], [-3.683, -5.773, 13.925], [-1.258, -3.12, 13.931], [-5.964, -5.387, 14.791], [-4.913, -8.984, 14.796], [-8.564, -8.099, 14.793], [-8.106, -2.808, 15.666], [-5.669, -3.263, 16.156], [-2.47, -6.086, 16.145], [-1.612, -1.911, 16.141], [-6.487, -7.498, 16.122], [-3.252, -3.755, 16.648], [-6.973, -9.56, 17.488], [-8.038, -6.043, 17.473], [-4.45, -6.889, 17.464], [-6.56, -4.288, 18.28], [-9.239, -9.158, 18.289], [-3.657, -9.032, 18.278], [-3.239, -3.762, 19.082], [-8.912, -7.052, 19.612], [-4.01, -1.412, 19.602], [-4.899, -5.617, 19.602], [-8.105, -2.815, 19.637], [-6.484, -7.501, 20.23], [-0.511, -2.14, 20.981], [-3.213, -6.893, 20.985], [-5.972, -2.207, 20.887], [-1.667, -5.158, 21.775], [-2.776, -1.696, 21.771], [-5.251, -4.41, 21.737], [-6.526, -7.441, 22.717]]}}], "notes_on_the_results": {"notes": ["the search could add or remove atoms at the chemical potentials given, as if from a reservoir, and the interface energy includes what that gained; had the two crystals been their only source, with pure elements left over, the same cells would give 1.45 J/m², or less if those elements reacted in turn"]}, "run_times": ["structure search with the learned potential PET-MAD, 2 runs (173 to 175 atoms): 723 to 983 s each on 16 vCPUs (AMD EPYC).", "r²SCAN relaxation in our DFT code, 2 runs (173 to 175 atoms): 288 to 293 s each on 16 vCPUs (Intel Xeon).", "r²SCAN single point in our DFT code (173 atoms): 1,551 s on 16 vCPUs (Intel Xeon).", "r²SCAN single point in our DFT code (175 atoms): 312 s on 16 vCPUs (Intel Xeon)."]}